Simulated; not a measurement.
{"formula": "BaCrO4", "space_group": "Pnma", "property": "relaxed structure and ground state", "method": {"name": "revPBE+D3", "program": "dft", "in_general": "The crystal is relaxed with density functional theory in a plane-wave PAW code, using revPBE+D3, with spin. That is revPBE, a GGA functional, with the D3(BJ) correction for dispersion forces. DFT starts from a learned potential's guess (PET-MAD or PET-OMat) where that lies near the starting structure, and from the starting structure too where the guess goes far. A few collinear magnetic orders are tried wherever a moment survives, and the relaxation keeps the starting symmetry unless such an order lowers it. All this is at 0 K, for perfectly ordered crystals, without zero-point energy, spin–orbit coupling or a Hubbard U."}, "structure": {"cell": {"a": 9.085, "b": 5.65, "c": 7.385}, "sites": [["Ba", "4c", 0.1819, 0.25, 0.1574], ["Cr", "4c", 0.0597, 0.25, 0.6902], ["O", "4c", 0.189, 0.25, 0.5338], ["O", "4c", 0.3935, 0.25, 0.8973], ["O", "8d", 0.08, 0.0112, 0.8196]], "relaxed_in": "revPBE+D3", "starting_structure": "a calculated one from the Materials Project", "before_relaxation": {"space_group": "Pnma", "cell": {"a": 9.153, "b": 5.537, "c": 7.364}, "sites": [["Ba", "4c", 0.1839, 0.25, 0.1549], ["Cr", "4c", 0.0573, 0.25, 0.6943], ["O", "4c", 0.1804, 0.25, 0.5324], ["O", "4c", 0.3895, 0.25, 0.8832], ["O", "8d", 0.0817, 0.0083, 0.8226]]}}, "values": {"volume_Å3_per_atom": 15.79, "density_g_per_cm3": 4.44, "formation_energy_eV_per_atom": -2.386, "band_gap_eV": 2.9, "least_direct_gap_eV": 2.92, "magnetic_order": "none"}, "notes_on_the_results": {"notes": ["Relaxed BaCrO₄: space group Pnma, 24 atoms in the primitive cell, 15.79 Å³ per atom, 4.44 g/cm³", "Neighbours: Ba has 12 O at 2.72 to 3.40 Å. Cr has 4 O (1 at 1.64, 1 at 1.65 and 2 at 1.66 Å) [CrO₄ tetrahedron]. O1 has 1 Cr at 1.65 Å and 3 Ba (1 at 2.78 and 2 at 3.19 Å). O2 has 1 Cr at 1.64 Å and 3 Ba (1 at 2.72 and 2 at 3.40 Å). O3 has 1 Cr at 1.66 Å and 3 Ba (1 at 2.81, 1 at 2.88 and 1 at 2.98 Å). The shortest Ba–Cr distance is 3.62 Å.", "Formation energy: −2.386 eV per atom, from bcc Ba (space group Im-3m), antiferromagnetic bcc Cr (space group Im-3m) and O₂ molecules.", "Magnetism: no moments survive from a start with parallel spins.", "Band gap (revPBE+D3): 2.90 eV, indirect, from the zone-boundary point k = (0.5, 0, 0.5) to a point near k = (0, 0, 0.17). The least direct gap is 2.92 eV, at a point near k = (0, 0, 0.27). Here k is in the reciprocal axes of the conventional cell."]}, "run_times": {"this_calculation": ["revPBE+D3 single point, 2 runs (24 atoms): 25 s (96 k-points) and 54 s (24 k-points, spin-polarised) on 4 vCPUs (Intel Xeon).", "revPBE+D3 relaxation (24 atoms, 24 k-points, 8 steps): 89 s on 4 vCPUs (Intel Xeon).", "revPBE+D3 single point with band energies (24 atoms, 24 k-points, bands at 55 k-points): 23 s on 16 vCPUs (Intel Xeon).", "revPBE+D3 single point with band energies, 2 runs (24 atoms, 24 k-points): 16 s (bands at 10 k-points) and 29 s (bands at 36 k-points) on 4 vCPUs (Intel Xeon).", "s-dftd3, D3 dispersion energies at several volumes (24 atoms): 1 s on 4 vCPUs (AMD EPYC).", "Together these used 20 vCPU-minutes."]}}